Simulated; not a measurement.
{"series": "Sb adatoms at steps of Ru", "what_changes": "the step", "about": "These values are gathered from the members' own records, and the series may have further members that aren't given here. A pair of members is compared in the methods that have both. The methods disagree on it if two put it in opposite orders, each by more than any stated margin, and it's otherwise too close to tell if one is within that margin. Signs are counted likewise. A percentage is null where the mean size is within the margin. Agreement between methods doesn't show that they're right.", "quantities": [{"quantity": "barrier for hopping along the step's foot, in eV", "methods_and_checks": ["Plane-wave PAW in the DFT code. Sites and paths were searched on a learned potential that was corrected to each member's first method, and were converged in every semilocal one, while any hybrid's values are single points. The steps lie only four to six rows apart, and wider terraces weren't tried. That, the slab's thinness and its k-mesh can each move a small value by a large part of itself. A barrier for hopping is the highest saddle on the lowest route that was found from the adatom's lowest site to a copy of it, less that site's energy. Against 5 measured barriers along steps, r²SCAN+rVV10's median error is 35% (0.27 eV), and against 10 measured Ehrlich–Schwoebel barriers it is 0.15 eV (120% of their mean size), with 0.68 eV the worst. PBEsol's are 39% and 136%, and RPBE's 30% and 98%. Always guessing the median measured value would err by 18% and 0.05 eV (44%), so both miss our marks. It was noticed afterwards that one measured descent probably counts from a trap at the step's brink. Counted so, r²SCAN+rVV10's median error falls to 0.10 eV (85%), which still misses. Real steps have kinks, at which descent can be easier."], "members": [{"member": "a B step (with a triangular microfacet) of Ru(0001)", "note": "Its own record lists a doubt.", "PBEsol": 0.525, "r²SCAN+rVV10": 0.513, "RPBE": 0.449}, {"member": "an A step (with a square microfacet) of Ru(0001)", "note": "Its own record lists a doubt.", "PBEsol": 0.605, "r²SCAN+rVV10": 0.615, "RPBE": 0.549}], "agreement": {"margin": 0.02, "all methods": {"on_each_member's_sign": {"agree": 2, "disagree": 0}, "on_each_pair's_order": {"agree": 1, "disagree": 0}}, "r²SCAN+rVV10 against PBEsol": {"on_each_member's_sign": {"agree": 2, "disagree": 0}, "on_each_pair's_order": {"agree": 1, "disagree": 0}, "mean_difference": -0.001, "mean_absolute_difference_as_percent_of_the_mean_size": 1.9, "mean_absolute_difference_in_changes_between_members_as_percent_of_their_mean_size": 27.5}, "RPBE against PBEsol": {"on_each_member's_sign": {"agree": 2, "disagree": 0}, "on_each_pair's_order": {"agree": 1, "disagree": 0}, "mean_difference": -0.066, "mean_absolute_difference_as_percent_of_the_mean_size": 11.7, "mean_absolute_difference_in_changes_between_members_as_percent_of_their_mean_size": 25.0}}}, {"quantity": "Ehrlich–Schwoebel barrier, by a hop, in eV", "methods_and_checks": ["Plane-wave PAW in the DFT code. Sites and paths were searched on a learned potential that was corrected to each member's first method, and were converged in every semilocal one, while any hybrid's values are single points. The steps lie only four to six rows apart, and wider terraces weren't tried. That, the slab's thinness and its k-mesh can each move a small value by a large part of itself. An Ehrlich–Schwoebel barrier is the descent's saddle less that of the terrace's hop. Against 5 measured barriers along steps, r²SCAN+rVV10's median error is 35% (0.27 eV), and against 10 measured Ehrlich–Schwoebel barriers it is 0.15 eV (120% of their mean size), with 0.68 eV the worst. PBEsol's are 39% and 136%, and RPBE's 30% and 98%. Always guessing the median measured value would err by 18% and 0.05 eV (44%), so both miss our marks. It was noticed afterwards that one measured descent probably counts from a trap at the step's brink. Counted so, r²SCAN+rVV10's median error falls to 0.10 eV (85%), which still misses. Real steps have kinks, at which descent can be easier."], "members": [{"member": "a B step (with a triangular microfacet) of Ru(0001)", "note": "Its own record lists a doubt.", "PBEsol": 0.533, "r²SCAN+rVV10": 0.513, "RPBE": 0.437}, {"member": "an A step (with a square microfacet) of Ru(0001)", "note": "Its own record lists a doubt.", "PBEsol": 0.378, "r²SCAN+rVV10": 0.378, "RPBE": 0.267}], "agreement": {"margin": 0.02, "all methods": {"on_each_member's_sign": {"agree": 2, "disagree": 0}, "on_each_pair's_order": {"agree": 1, "disagree": 0}}, "r²SCAN+rVV10 against PBEsol": {"on_each_member's_sign": {"agree": 2, "disagree": 0}, "on_each_pair's_order": {"agree": 1, "disagree": 0}, "mean_difference": -0.01, "mean_absolute_difference_as_percent_of_the_mean_size": 2.2, "mean_absolute_difference_in_changes_between_members_as_percent_of_their_mean_size": 12.9}, "RPBE against PBEsol": {"on_each_member's_sign": {"agree": 2, "disagree": 0}, "on_each_pair's_order": {"agree": 1, "disagree": 0}, "mean_difference": -0.104, "mean_absolute_difference_as_percent_of_the_mean_size": 22.7, "mean_absolute_difference_in_changes_between_members_as_percent_of_their_mean_size": 9.7}}}, {"quantity": "Ehrlich–Schwoebel barrier, by exchange, in eV", "methods_and_checks": ["Plane-wave PAW in the DFT code. Sites and paths were searched on a learned potential that was corrected to each member's first method, and were converged in every semilocal one, while any hybrid's values are single points. The steps lie only four to six rows apart, and wider terraces weren't tried. That, the slab's thinness and its k-mesh can each move a small value by a large part of itself. An Ehrlich–Schwoebel barrier is the descent's saddle less that of the terrace's hop. Against 5 measured barriers along steps, r²SCAN+rVV10's median error is 35% (0.27 eV), and against 10 measured Ehrlich–Schwoebel barriers it is 0.15 eV (120% of their mean size), with 0.68 eV the worst. PBEsol's are 39% and 136%, and RPBE's 30% and 98%. Always guessing the median measured value would err by 18% and 0.05 eV (44%), so both miss our marks. It was noticed afterwards that one measured descent probably counts from a trap at the step's brink. Counted so, r²SCAN+rVV10's median error falls to 0.10 eV (85%), which still misses. Real steps have kinks, at which descent can be easier."], "members": [{"member": "a B step (with a triangular microfacet) of Ru(0001)", "note": "Its own record lists a doubt.", "PBEsol": 0.838, "r²SCAN+rVV10": 0.684, "RPBE": 0.756}, {"member": "an A step (with a square microfacet) of Ru(0001)", "note": "Its own record lists a doubt.", "PBEsol": 0.822, "r²SCAN+rVV10": 0.764, "RPBE": 0.715}], "agreement": {"margin": 0.02, "all methods": {"on_each_member's_sign": {"agree": 2, "disagree": 0}, "on_each_pair's_order": {"agree": 0, "disagree": 1}}, "r²SCAN+rVV10 against PBEsol": {"on_each_member's_sign": {"agree": 2, "disagree": 0}, "on_each_pair's_order": {"agree": 0, "disagree": 0, "too_close_to_tell": 1}, "mean_difference": -0.106, "mean_absolute_difference_as_percent_of_the_mean_size": 12.8, "mean_absolute_difference_in_changes_between_members_as_percent_of_their_mean_size": null}, "RPBE against PBEsol": {"on_each_member's_sign": {"agree": 2, "disagree": 0}, "on_each_pair's_order": {"agree": 0, "disagree": 0, "too_close_to_tell": 1}, "mean_difference": -0.0945, "mean_absolute_difference_as_percent_of_the_mean_size": 11.4, "mean_absolute_difference_in_changes_between_members_as_percent_of_their_mean_size": null}}}, {"quantity": "energy at the step's foot, from the terrace, in eV", "methods_and_checks": ["Plane-wave PAW in the DFT code. Sites and paths were searched on a learned potential that was corrected to each member's first method, and were converged in every semilocal one, while any hybrid's values are single points. The steps lie only four to six rows apart, and wider terraces weren't tried. That, the slab's thinness and its k-mesh can each move a small value by a large part of itself. It is negative where the step's foot binds the adatom more strongly than the terrace does. It wasn't checked against measurements."], "members": [{"member": "a B step (with a triangular microfacet) of Ru(0001)", "note": "Its own record lists a doubt.", "PBEsol": -0.679, "r²SCAN+rVV10": -0.619, "RPBE": -0.493}, {"member": "an A step (with a square microfacet) of Ru(0001)", "note": "Its own record lists a doubt.", "PBEsol": -1.104, "r²SCAN+rVV10": -1.075, "RPBE": -0.912}], "agreement": {"margin": 0.02, "all methods": {"on_each_member's_sign": {"agree": 2, "disagree": 0}, "on_each_pair's_order": {"agree": 1, "disagree": 0}}, "r²SCAN+rVV10 against PBEsol": {"on_each_member's_sign": {"agree": 2, "disagree": 0}, "on_each_pair's_order": {"agree": 1, "disagree": 0}, "mean_difference": 0.0445, "mean_absolute_difference_as_percent_of_the_mean_size": 5.0, "mean_absolute_difference_in_changes_between_members_as_percent_of_their_mean_size": 7.3}, "RPBE against PBEsol": {"on_each_member's_sign": {"agree": 2, "disagree": 0}, "on_each_pair's_order": {"agree": 1, "disagree": 0}, "mean_difference": 0.189, "mean_absolute_difference_as_percent_of_the_mean_size": 21.2, "mean_absolute_difference_in_changes_between_members_as_percent_of_their_mean_size": 1.4}}}, {"quantity": "adsorption energy at the step's foot, in eV", "methods_and_checks": ["Plane-wave PAW in the DFT code. Sites and paths were searched on a learned potential that was corrected to each member's first method, and were converged in every semilocal one, while any hybrid's values are single points. The steps lie only four to six rows apart, and wider terraces weren't tried. That, the slab's thinness and its k-mesh can each move a small value by a large part of itself. An adsorption energy is from the clean slab and the free atom, and is negative where the atom binds. Against 26 measured adsorption energies of metal atoms, nearly all on metals, r²SCAN+rVV10's median error is 26% (0.53 eV; always guessing the measured median gives 15%), and it binds too strongly in 21. That misses our mark of 10%."], "members": [{"member": "a B step (with a triangular microfacet) of Ru(0001)", "note": "Its own record lists a doubt.", "PBEsol": -5.593, "r²SCAN+rVV10": -5.341, "RPBE": -4.428}, {"member": "an A step (with a square microfacet) of Ru(0001)", "note": "Its own record lists a doubt.", "PBEsol": -5.948, "r²SCAN+rVV10": -5.732, "RPBE": -4.783}], "agreement": {"margin": 0.02, "all methods": {"on_each_member's_sign": {"agree": 2, "disagree": 0}, "on_each_pair's_order": {"agree": 1, "disagree": 0}}, "r²SCAN+rVV10 against PBEsol": {"on_each_member's_sign": {"agree": 2, "disagree": 0}, "on_each_pair's_order": {"agree": 1, "disagree": 0}, "mean_difference": 0.234, "mean_absolute_difference_as_percent_of_the_mean_size": 4.1, "mean_absolute_difference_in_changes_between_members_as_percent_of_their_mean_size": 10.1}, "RPBE against PBEsol": {"on_each_member's_sign": {"agree": 2, "disagree": 0}, "on_each_pair's_order": {"agree": 1, "disagree": 0}, "mean_difference": 1.17, "mean_absolute_difference_as_percent_of_the_mean_size": 20.2, "mean_absolute_difference_in_changes_between_members_as_percent_of_their_mean_size": 0.0}}}]}